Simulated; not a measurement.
{"formula": "Cu3VTe2S2", "space_group": "Cmm2", "property": "Seebeck coefficient against doping and temperature", "of": {"carriers": "holes"}, "method": {"name": "Boltzmann equation at a constant relaxation time, on r²SCAN's bands with spin–orbit coupling", "program": "The DFT code and BoltzTraP2 26.3.1", "known_error": "In our tests on 18 doped crystals with gaps under 1 eV in r²SCAN, it missed 76 measured coefficients by 24 μV/K in the median, and nine in ten by under 100."}, "notes": ["BoltzTraP2 interpolated the bands from 201 k-points that symmetry leaves distinct, and misses further points near the edges by about 1 meV.", "Each mass is that of one parabolic band with as many holes and the same conductivity or Seebeck coefficient. Those are of the holes alone, and count the undoped crystal's own among them.", "The values without an axis are for grains of all orientations side by side.", "While one sign of carrier conducts, the coefficient depends on how the relaxation time changes with energy, and not on its length. The second set of values has scattering in proportion to the density of states, which in doped crystals missed measurements by more, nearly always falling short, and sometimes had the wrong sign.", "Doping only moves the Fermi level in the static crystal's bands, which is crude at 10²¹ per cm³. Phonon drag and polarons are left out, and whether the crystal can be so doped or so heated isn't calculated.", "The remaining notes are on the crystal's structure and ground state.", "r²SCAN puts Cu's and Ag's filled d levels too high, so such a compound's gap is typically 0.6 to 1.1 eV too narrow, and can close."], "caution": "Some of these results are doubtful; see the notes after them.", "values": {"net_doping_per_cm3": [1e+18, 1e+19, 1e+20, 1e+21], "seebeck_coefficient_microvolt_per_K": {"300 K": [406, 216, 82, 44], "600 K": [498, 330, 170, 84], "900 K": [320, 367, 241, 117]}, "seebeck_coefficient_with_scattering_by_density_of_states_microvolt_per_K": {"300 K": [349, 160, 25, 11], "600 K": [431, 243, 74, 16], "900 K": [344, 288, 125, 25]}, "seebeck_coefficient_by_axis_microvolt_per_K": {"a": {"300 K": [408, 218, 82, 35], "600 K": [495, 326, 162, 68], "900 K": [307, 353, 225, 97]}, "b": {"300 K": [411, 221, 93, 48], "600 K": [516, 348, 191, 90], "900 K": [354, 394, 263, 124]}, "c": {"300 K": [396, 206, 68, 54], "600 K": [479, 310, 152, 103], "900 K": [288, 349, 234, 138]}}, "conductivity_over_relaxation_time_1e18_per_ohm_m_s": {"300 K": [0.052, 0.51, 4.2, 30], "600 K": [0.047, 0.43, 3.8, 28], "900 K": [0.24, 0.46, 3.4, 26]}, "conductivity_over_relaxation_time_by_axis_1e18_per_ohm_m_s": {"a": {"300 K": [0.069, 0.68, 5.7, 34], "600 K": [0.064, 0.58, 5.1, 32], "900 K": [0.31, 0.59, 4.3, 29]}, "b": {"300 K": [0.046, 0.45, 4.0, 39], "600 K": [0.046, 0.42, 4.0, 37], "900 K": [0.26, 0.49, 3.8, 34]}, "c": {"300 K": [0.04, 0.38, 2.7, 15], "600 K": [0.033, 0.29, 2.4, 16], "900 K": [0.16, 0.29, 2.1, 16]}}, "undoped_seebeck_coefficient_microvolt_per_K": {"600 K": 383, "900 K": 301}, "undoped_seebeck_coefficient_with_scattering_by_density_of_states_microvolt_per_K": {"600 K": 530, "900 K": 350}, "undoped_seebeck_coefficient_by_axis_microvolt_per_K": {"a": {"600 K": 383, "900 K": 288}, "b": {"600 K": 397, "900 K": 337}, "c": {"600 K": 361, "900 K": 267}}, "undoped_conductivity_over_relaxation_time_1e18_per_ohm_m_s": {"600 K": 0.014, "900 K": 0.23}, "undoped_conductivity_over_relaxation_time_by_axis_1e18_per_ohm_m_s": {"a": {"600 K": 0.019, "900 K": 0.29}, "b": {"600 K": 0.014, "900 K": 0.24}, "c": {"600 K": 0.01, "900 K": 0.15}}, "undoped_carriers_of_each_sign_per_cm3": {"600 K": 2.8e+17, "900 K": 5.2e+18}, "fermi_level_below_the_valence_band_top_eV": {"300 K": [-0.06, 0.01, 0.13, 0.36], "600 K": [-0.18, -0.06, 0.1, 0.34], "900 K": [-0.2, -0.14, 0.04, 0.32]}, "conductivity_mass_in_electron_masses": {"300 K": [0.55, 0.56, 0.68, 0.95], "600 K": [0.65, 0.65, 0.74, 0.99], "900 K": [0.77, 0.77, 0.83, 1.1]}, "seebeck_mass_in_electron_masses": {"300 K": [0.51, 0.51, 0.62, 1.5], "600 K": [0.63, 0.65, 0.79, 1.5], "900 K": [0.86, 0.87, 0.98, 1.4]}, "highest_power_factor_over_relaxation_time_1e10_W_per_m_K2_s": {"300 K": 6.0, "600 K": 20, "900 K": 36}, "doping_at_that_power_factor_per_cm3": {"300 K": 7e+20, "600 K": 1e+21, "900 K": 1e+21}, "seebeck_coefficient_at_that_power_factor_microvolt_per_K": {"300 K": 52, "600 K": 86, "900 K": 119}, "with_a_coefficient_of_at_least_100_microvolt_per_K": {"highest_power_factor_over_relaxation_time_1e10_W_per_m_K2_s": {"300 K": 2.8, "600 K": 20}, "doping_at_that_power_factor_per_cm3": {"300 K": 4e+19, "600 K": 6e+20}, "seebeck_coefficient_at_that_power_factor_microvolt_per_K": {"300 K": 124, "600 K": 101}}, "gap_of_these_bands_eV": 0.63}, "structure": {"cell": {"a": 7.799, "b": 8.202, "c": 5.62}, "sites": [["Cu", "2a", 0, 0, 0], ["Cu", "4c", 0.25, 0.25, 0.4624], ["V", "2a", 0, 0, 0.4808], ["Te", "4d", 0.2679, 0, 0.7401], ["S", "4e", 0, 0.2193, 0.2539]], "relaxed_in": "r²SCAN", "starting_structure": "a calculated one, made by putting other elements into a structure from the Materials Project or the Crystallography Open Database and relaxing it with the learned potential PET-OMat"}, "ground_state": {"method": "r²SCAN", "program": "dft", "energy_above_hull_meV_per_atom": 5, "magnetic_order": "none"}, "notes_on_the_results": {"notes": ["The undoped crystal's own electrons and holes change the coefficient by 10 μV/K or more up to 10¹⁸ per cm³ at 600 K and up to 10¹⁹ at 900 K, and the second set's often at heavier doping and lower temperature too. Those values hang on the gap, and on giving electrons and holes the same relaxation time. r²SCAN usually makes a gap too narrow.", "The bands have a gap of 0.63 eV, against a gap of 0.69 eV without spin–orbit coupling.", "Within 0.3 eV of their top, the valence bands have maxima at the zone-boundary point k = (0, 1, 0.5) (one valley) and at the zone-boundary point k = (0, 1, 0.5) (one valley, 0.20 eV lower). Here k is in the reciprocal axes of the conventional cell. Valleys with a barrier of under 15 meV between them count as one.", "The undoped values hang on the gap, and the coefficient above all on the assumption that electrons and holes have the same relaxation time. At 300 K the gap is too wide for the sums to give them.", "The highest power factor is sought among the dopings of 10¹⁷ to 10²¹ per cm³ that give the coefficient the carriers' own sign, and leave the Fermi level within 0.5 eV of the gap. At 300 and 600 K its coefficient is under 100 μV/K in size, so the carriers' own conduction of heat would leave a poor thermoelectric."]}, "run_times": {"this_property": ["r²SCAN+SOC single point with band energies, 3 runs (8 atoms, 96 k-points): from 19 s (bands at 31 k-points) to 38 s (bands at 165 k-points) on 16 vCPUs (AMD EPYC), summing to 77 s.", "BoltzTraP2, band interpolation and Boltzmann transport (8 atoms, 16 bands, 201 irreducible k-points): 6 s on 4 vCPUs (AMD EPYC).", "BoltzTraP2, band interpolation and search for valleys (8 atoms, 16 bands, 201 irreducible k-points): 4 s on 4 vCPUs (AMD EPYC).", "Together these used 21 vCPU-minutes."]}}